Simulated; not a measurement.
{"formula": "Hg2PBrCl", "space_group": "C2/m", "property": "point defect", "of": {"defect": "Hg vacancy", "site": ["Hg", "4i", 0.2227, 0, 0.4266]}, "method": {"name": "r²SCAN+rVV10 supercell at one k-point, searched from several starting structures in PBEsol, corrected for its size, and set against HSE06's band edges", "program": "VASP 6.6.1, with our DFT code for the band edges and the permittivity, and pydefect 0.10.1 for the correction"}, "notes": ["Charges from +2 to −2 were calculated, in a supercell of 50 atoms whose images lie 11.2 Å apart. There, at one mean-value k-point, away from Γ, VASP relaxed 17 defect structures with PBEsol, and then, with r²SCAN+rVV10, the best at each charge that the defect held. A relaxation stops, often at its first step in the second functional, once it is predicted to gain under 4 meV more in the first or 8 meV in the second, and that gain is counted. One that runs out of steps may have up to 50 meV left. The size correction (after Kumagai and Oba) uses a static permittivity of 17 to 27 by axis. Of two sites it is on the one that is lowest at a charge of 0, by 0.02 eV in PBEsol. Its other charges were started only there, and on another site its levels may differ.", "Only the nearest neighbours are listed, so longer bonds may be left out.", "The remaining notes are on the crystal's structure and ground state.", "The gap in r²SCAN+rVV10 is typically 20 to 30% too narrow, by our tests."], "caution": "Some of these results are doubtful; see the notes after them.", "structure": {"cell": {"a": 8.857, "b": 8.064, "c": 7.735, "beta": 117.53}, "sites": [["Hg", "4e", 0.25, 0.25, 0], ["Hg", "4i", 0.2227, 0, 0.4266], ["P", "4i", 0.139, 0, 0.081], ["Br", "4h", 0, 0.2293, 0.5], ["Cl", "4i", 0.391, 0, 0.7826]], "relaxed_in": "r²SCAN+rVV10", "starting_structure": "a calculated one, made by putting other elements into a structure from the Materials Project or the Crystallography Open Database and relaxing it with the learned potential PET-OMat"}, "values": {"stable_charges": null, "transition_levels": null, "formation_energy_with_fermi_level_at_valence_band_top_eV": null, "formation_energy_with_fermi_level_in_mid_gap_eV": null}, "ground_state": {"method": "r²SCAN+rVV10", "program": "our DFT code", "energy_above_hull_meV_per_atom": 0, "magnetic_order": "none"}, "notes_on_the_results": {"notes": ["The band edges are HSE06's, by our DFT code, 2.1 eV apart. Aligned by the mean electrostatic potential, HSE06's valence-band top lies 0.33 eV below r²SCAN+rVV10's, and its conduction-band bottom 0.25 eV above r²SCAN+rVV10's, whose gap is 1.55 eV with the supercell's settings. These values leave out spin–orbit coupling, which narrows the ground state's gap by 0.04 eV. Unless it is said below, a deep level stays put while those edges move, so its depth changes by that edge's shift.", "The defect's levels aren't settled, since at a charge of +2 the whole cell rearranged. Started from the same rearrangement, the perfect supercell gains nothing that matters in PBEsol, so the rearrangement is the defect's own, and reaches too far for this cell.", "The study goes on without counting those runs of the defect, so none of the numbers below is settled. That leaves no calculated state at a charge of +2, though one there may be stable. It may lie far lower, so any formation energy below may be far too high, and any charge beyond those that were calculated is a guess. As the Fermi level rises through the gap, the defect's charge goes from +1 to −2. (+1/−2) isn't settled: at a charge of −1, its hole might trap itself in so polar a crystal, and no distortion that would trap it was calculated. Whatever that state's energy, the charges 0 and −2 cross 0.49 eV above the valence-band top and 1.64 eV below the conduction-band bottom. The charge of +1 may not be stable at all, since the state at a charge of −1 may lie lower.", "At a charge of +1, with one unpaired electron and 53% of the atoms' spin on one P, one Br atom nearby moves 1.4 Å towards the site, and then has 1 Br at 2.45 Å and 1 Cl at 2.55 Å. At a charge of −2, its nearest P (at first 2.42 Å away) moves about 0.3 Å inwards, its nearest Cl (at first 2.45 Å away) moves about 0.1 Å outwards, and its 2 nearest Br (at first 2.94 Å away) move by up to 0.1 Å outwards and 0.2 Å inwards.", "Formation energy, not settled: 1.49 eV with the Fermi level in mid-gap (2.11 eV at the valence-band top and −0.64 eV at the conduction-band bottom), with a chemical potential, counted from the element at 0 K, of −0.31 eV for Hg, in equilibrium with solid Hg₇P₄Br₆ from the Materials Project, solid Hg₂PCl₂ from the Materials Project and solid HgBr from the Materials Project. By these energies the crystal can't form from Br₂ and Cl₂ at 1000 K and 1 bar (−1.08 eV for Br and −1.20 eV for Cl), so the growth that needs the least of those gases is taken, whether or not it is the best. Where the energy is below zero, the defect would form until it had moved the Fermi level.", "At a charge of +1 the defect can capture an electron from the conduction-band bottom, which frees 1.61 eV. Its luminescence isn't settled, since its levels aren't, so these numbers are only for information. The atoms then move, by 7.9 amu^½ Å in mass-weighted distance, and give 0.64 eV to phonons, so the emission peaks at 0.97 eV. Of that relaxation, 0.16 eV is the correction for the cell's size, mostly for the ions' polarisation beyond it. The motion and its forces are only those within the cell. By the forces that set off that motion, the phonons' mean energy is 18 meV, and so the Huang–Rhys factor is 35. That makes the band 0.25 eV wide at half its height in the cold, and 0.44 eV at 300 K. The two states' parabolas cross 0.36 eV up, which is the classical barrier to capture without light. Any error in HSE06's gap passes into these energies. This capture is at the level (+1/0), 0.53 eV above the valence-band top and 1.61 eV below the conduction-band bottom. That isn't among the levels above, since the state at a charge of 0 misses being stable by 0.02 eV where it comes nearest. In that state, one Cl atom nearby moves 1.2 Å towards the site, and then has 2 Hg at 2.58 to 3.07 Å and 1 Br at 2.60 Å, and 3 atoms have between them formed 1 Br–Br bond of 2.44 Å and 1 Br–Cl bond of 2.60 Å.", "At a charge of +2 at least one starting structure didn't settle, or rearranged the whole cell, and is left out.", "These further numbers aren't settled. A state at a charge of +2 isn't counted, since the whole cell rearranged. If it is counted, then by r²SCAN+rVV10's own states, at +2, +1, 0 and −2, (+2/−2) lies 0.65 eV above the valence-band top. With a calculated band mass of 0.91 free-electron masses, a hydrogen-like model would bind the hole at a charge of −1 by roughly 0.1 eV."], "on_the_method": {"known_error": "This sort of defect wasn't checked systematically, but donors' levels deeper than 0.1 eV were 0.4 eV from measured ones on average, and anion vacancies' 0.6 eV; formation energies were 0.5 eV off for Schottky and Frenkel pairs, nearly all in halides, and a like calculation of neutral oxygen vacancies was 0.8 eV off."}}, "run_times": {"this_property": ["Our DFT code, r²SCAN single point, 2 runs (10 atoms): 13 s (45 k-points) and 25 s (175 k-points) on 4 vCPUs (Intel Xeon).", "Our DFT code, r²SCAN single point with band energies (10 atoms, 45 k-points, bands at 104 k-points): 10 s on 16 vCPUs (Intel Xeon).", "Our DFT code, r²SCAN single point with band energies, 3 runs (10 atoms): from 11 s (45 k-points, bands at 11 k-points) to 18 s (45 k-points, bands at 31 k-points) on 4 vCPUs (Intel Xeon), summing to 44 s.", "Our DFT code, HSE06 single point with band energies (10 atoms, 45 k-points, bands at 6 k-points): 82 s on 16 vCPUs (Intel Xeon).", "Our DFT code, r²SCAN DFPT Γ-point phonons, permittivity and Born charges with their ground state (10 atoms, 60 k-points, further k-points of its own for the field's response): 1.7 min on 16 vCPUs (Intel Xeon).", "Our DFT code, r²SCAN DFPT Γ-point phonons with their ground state (10 atoms, 245 k-points): 94 s on 16 vCPUs (Intel Xeon).", "pydefect, finite-size charge corrections, 18 runs: 2 to 3 s each on 4 vCPUs, summing to 45 s.", "Its runs, timed or not, include those on the perfect crystal, and any on an element, but not those behind its hull of competing phases."]}}